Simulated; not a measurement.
{"formula": "LaHfZrN3", "space_group": "P2_1/m", "property": "band gap", "method": {"name": "HSE06, without phonons or spin–orbit coupling", "program": "dft", "known_error": "In our tests HSE06 closed several narrow gaps, of up to 0.3 eV, and an optical one of 0.75 eV. A zero can also be false where the real crystal has a lower symmetry."}, "notes": ["The calculation keeps the crystal's symmetry, so it could miss a gap that needs orbitals or charges to order, or atoms to pair."], "values": {"band_gap_eV": 0.0}, "structure": {"cell": {"a": 5.808, "b": 3.391, "c": 8.73, "beta": 103.18}, "sites": [["La", "2e", 0.1505, 0.25, 0.194], ["Hf", "2e", 0.368, 0.25, 0.8527], ["Zr", "2e", 0.7319, 0.25, 0.4585], ["N", "2e", 0.0626, 0.25, 0.6543], ["N", "2e", 0.5355, 0.25, 0.6497], ["N", "2e", 0.7251, 0.25, 0.0147]], "relaxed_in": "r²SCAN", "starting_structure": "a calculated one from the Alexandria database"}, "ground_state": {"method": "r²SCAN", "program": "dft", "energy_above_hull_meV_per_atom": 79, "band_gap_eV": 0.0, "band_gap_with_spin_orbit_eV": 0.0, "magnetic_order": "none"}, "run_times": {"this_property": ["HSE06 single point with band energies (12 atoms, 96 k-points, bands at 12 k-points): 38 s on 16 vCPUs (AMD EPYC)."]}}